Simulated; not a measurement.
{"formula": "BaV6O11", "space_group": "P6_3/mmc", "property": "the elastic constants, and the bulk, shear and Young's moduli", "method": {"name": "small strains, starting from the crystal as relaxed in r²SCAN+rVV10", "program": "our DFT code", "run_in": "r²SCAN+rVV10", "as_run": ["Our DFT code strained the relaxed crystal, in r²SCAN+rVV10."], "in_general": "The cell is strained slightly along each independent direction, its atoms are relaxed, and the elastic constants are read from the stresses, in the ground state's own method and magnetic order. The moduli are Hill's means for a dense polycrystal at 0 K. They say how a perfect crystal gives at first, and nothing of when it yields or breaks. Our DFT code, VASP or ABINIT gives the forces and stresses, and our own scripts fit the constants to them. Outside our DFT code they also relax the atoms, and they correct VASP's stress for its cutoff.", "caveats": ["The ground state's runs didn't search the filling of the open d or f shell, so a state of lower energy, perhaps with a gap, may have been missed."]}, "notes": ["Our DFT code strained the relaxed crystal, in r²SCAN+rVV10."], "structure": {"cell": {"a": 5.79, "c": 13.174}, "sites": [["Ba", "2c", "1/3", "2/3", 0.25], ["V", "2d", "1/3", "2/3", 0.75], ["V", "4e", 0, 0, 0.1471], ["V", "6g", 0.5, 0, 0], ["O", "4f", "1/3", "2/3", 0.5861], ["O", "6h", 0.8503, 0.7006, 0.25], ["O", "12k", 0.1705, 0.341, 0.0792]], "relaxed_in": "r²SCAN+rVV10", "starting_structure": "a calculated one from the Materials Project"}, "values": {"bulk_modulus_in_GPa": 208, "shear_modulus_in_GPa": 96, "Young's_modulus_in_GPa": 251}, "notes_on_the_results": {"notes": ["Elastic constants in GPa (atoms relaxed under strains of about 2%, x along a and y in the plane of a and b): C₁₁ = 359, C₁₂ = 177, C₁₃ = 130, C₃₃ = 302, C₄₄ = 98.9.", "A polycrystal, by Hill's mean: bulk modulus 208 GPa, shear modulus 96.4 GPa, Young's modulus 251 GPa, Poisson's ratio 0.30."]}, "run_times": {"this_calculation": ["Our DFT code, r²SCAN+rVV10 relaxation in a fixed cell for the elastic constants, 5 runs (36 atoms, 864 k-points, spin-polarised): from 3.5 min (3 steps) to 2.0 h (6 steps) on 16 vCPUs (AMD EPYC), summing to 3.3 h."]}}